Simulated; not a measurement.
{"material": "amorphous As₄₅Ge₂₁Se₃₄", "family": "selector and phase-change alloys", "design": {"base": "As", "second": "Se", "second_percent": 34, "third": "Ge", "third_percent": 21, "fourth": null, "fourth_percent": 0}, "nominal_atomic_percent": {"As": 45.0, "Ge": 21.0, "Se": 34.0}, "method": "One cell of this glass, which learned potentials quenched from the melt and DFT then relaxed. One cell's values scatter about the glass's. The melts were cooled under a load, which was chosen to bring six trial glasses near their measured densities. So fast a quench leaves more disorder than a real glass has, and the composition may really crystallise or unmix. VASP then calculated the cells in r²SCAN+rVV10 at one k-point, without spin. A cell counts as relaxed if no force is over 0.15 eV/Å. A learned potential proposes how the ions follow a strain or a field, and directions in which it slides are pinned. That can leave one cell's modulus a fifth too high. The moduli are Voigt's averages, an upper bound. Neighbours are counted within 0.4 Å of the sum of their covalent radii but not across four-membered rings, and their means are over the atoms. The mean bond length averages each kind of bond's median. The formation energy is from the elements' crystals and molecules, whose runs had their own cutoff and k-meshes, with no correction. The electrons' responses are plain r²SCAN's. The spectrum is of independent electrons on a finer mesh, with the empty bands raised by HSE06's shift. Tauc's line is fitted where α is 100,000 to 400,000 per cm. The index is at 1550 nm, from that spectrum alone. The index leaves out the defects' absorption, below the Tauc gap or under 0.25 eV in r²SCAN. A nearly gapless cell's index can be a fifth from the others'.", "check_against_measurements": {"summary": "Against measurements on chalcogenide films and glasses, this method's mean error, and its root-mean-square error in a change, were: density 3% low and 4% (32 cases, and 1 with no value); Young's modulus 14% low and 20% (32 cases); index 7% high and 11% (18 cases); dielectric constant κ 4% high and 24% (8 cases, and 2 with no value); Tauc gap 22% low and 29% (27 cases). Over amorphous materials of all sorts, they were 1% high and 2% for 50 bond lengths, and 1% high and 13% for 53 coordination numbers. Between like materials the Tauc gap did no better than predicting no change. There were too few cases to judge dielectric constant κ. No formation energy or thermal conductivity was compared.", "properties": {"density": {"bar": "met", "least_change_taken_as_resolved": "10%"}, "Young's modulus": {"bar": "missed, with an error in a change of 20%, against a bar of 13% and 44% for predicting no change", "least_change_taken_as_resolved": "22%"}, "refractive index": {"bar": "missed, with an error in a change of 11%, against a bar of 3.5% and 22% for predicting no change", "least_change_taken_as_resolved": "13%"}, "mean bond length": {"bar": "missed, with an error in a change of 2.7% among films, against a bar of 2% and 22% for predicting no change", "least_change_taken_as_resolved": "4%"}, "mean coordination number": {"bar": "missed, with an error in a change of 13% (15% among films), against a bar of 10% and 69% for predicting no change", "least_change_taken_as_resolved": "17%"}}, "failed": {"Tauc gap, between like materials": "an error in a change of 29%, against a bar of 9% and 24% for predicting no change"}}, "atoms_in_the_cell": {"As": 46, "Ge": 21, "Se": 35}, "density_g_per_cm3": 4.571, "youngs_modulus_gpa": 26.863, "mean_coordination": 2.863, "mean_bond_length_angstrom": 2.448, "formation_energy_ev_per_atom": -0.037, "static_dielectric_constant": 11.842, "refractive_index": 3.148, "tauc_gap_ev": 1.211, "bulk_modulus_gpa": 19.344, "shear_modulus_gpa": 10.588, "electronic_dielectric_constant": 9.143, "hse06_gap_between_levels_at_gamma_ev": 1.249, "failures": [], "structure_from_the_learned_potential": {"cubic_cell_side_angstrom": 14.107, "positions_angstrom": {"As": [[13.156, 11.641, 11.793], [10.734, 11.352, 11.58], [10.607, 11.527, 9.091], [9.69, 3.243, 6.707], [4.313, 4.373, 12.681], [9.865, 13.669, 11.859], [10.484, 2.559, 10.364], [13.052, 11.526, 0.153], [6.059, 3.243, 2.254], [2.416, 12.508, 4.243], [11.42, 0.731, 13.357], [0.871, 12.033, 6.151], [6.096, 1.346, 0.704], [11.053, 6.843, 6.984], [1.467, 0.148, 7.165], [7.769, 3.58, 11.644], [9.004, 0.944, 2.8], [9.036, 1.711, 8.541], [4.697, 5.754, 9.922], [3.89, 7.503, 13.009], [7.18, 3.163, 9.288], [9.584, 11.833, 1.017], [5.912, 6.106, 13.435], [2.581, 4.073, 0.25], [8.502, 1.301, 0.419], [3.384, 3.54, 9.699], [11.197, 5.747, 4.736], [12.677, 9.111, 0.81], [9.653, 8.87, 6.55], [3.184, 0.461, 5.365], [8.641, 12.638, 3.169], [10.896, 4.914, 9.664], [6.886, 1.585, 3.893], [1.275, 12.338, 0.684], [11.619, 13.244, 1.16], [13.231, 13.06, 4.745], [9.386, 9.345, 8.982], [12.064, 5.448, 1.1], [8.194, 13.148, 13.566], [6.895, 5.868, 11.181], [13.603, 1.131, 5.963], [9.226, 5.395, 7.887], [4.374, 8.626, 7.427], [6.875, 9.805, 2.971], [1.144, 13.925, 2.646], [12.616, 4.252, 8.005]], "Ge": [[5.0, 5.354, 5.652], [8.959, 6.958, 1.521], [12.6, 2.134, 9.218], [4.541, 9.608, 0.025], [7.558, 3.343, 5.459], [13.913, 7.211, 12.392], [4.613, 8.696, 3.388], [0.56, 5.397, 8.616], [3.587, 2.865, 2.165], [10.644, 6.787, 11.99], [2.465, 7.668, 9.566], [5.829, 2.521, 12.731], [0.531, 4.894, 3.125], [3.902, 10.73, 10.846], [5.137, 13.581, 8.408], [11.494, 9.873, 2.97], [11.714, 10.256, 6.27], [3.072, 6.367, 0.984], [5.149, 1.78, 9.389], [13.409, 14.085, 12.118], [7.13, 10.367, 8.748]], "Se": [[2.307, 3.595, 4.06], [6.271, 12.133, 2.837], [13.248, 3.475, 1.857], [10.315, 7.708, 3.526], [1.269, 0.176, 13.402], [5.757, 9.263, 10.405], [7.424, 5.591, 4.767], [0.287, 1.587, 10.643], [1.812, 9.614, 10.941], [4.317, 11.674, 12.971], [2.328, 4.047, 7.606], [0.685, 7.606, 7.832], [12.712, 10.589, 8.409], [4.869, 0.764, 11.54], [3.358, 0.476, 1.855], [9.844, 4.663, 1.224], [11.044, 12.435, 5.538], [7.233, 12.701, 9.175], [5.44, 3.046, 6.512], [3.197, 8.446, 5.329], [3.259, 12.337, 9.24], [12.423, 5.128, 12.823], [3.179, 9.927, 1.939], [5.74, 6.561, 7.858], [13.282, 9.535, 4.66], [13.584, 5.877, 5.014], [12.152, 0.386, 7.718], [10.498, 8.39, 14.043], [6.838, 9.365, 0.635], [1.098, 6.999, 2.122], [12.323, 8.103, 10.798], [5.116, 13.316, 6.088], [4.897, 6.47, 2.543], [6.174, 9.976, 6.598], [1.312, 5.765, 10.887]]}}, "structure_relaxed_by_dft": {"cubic_cell_side_angstrom": 14.112, "positions_angstrom": {"As": [[13.09, 11.563, 11.827], [10.653, 11.364, 11.606], [10.576, 11.563, 9.106], [9.698, 3.336, 6.725], [4.315, 4.349, 12.652], [9.888, 13.725, 11.859], [10.483, 2.597, 10.372], [13.028, 11.527, 0.179], [6.055, 3.256, 2.273], [2.35, 12.506, 4.224], [11.473, 0.738, 13.367], [0.846, 12.065, 6.198], [6.118, 1.374, 0.715], [11.126, 6.879, 7.051], [1.481, 0.184, 7.176], [7.822, 3.686, 11.653], [9.009, 0.849, 2.859], [9.025, 1.782, 8.55], [4.616, 5.694, 9.98], [3.839, 7.492, 12.966], [7.188, 3.277, 9.296], [9.599, 11.883, 0.966], [5.892, 6.125, 13.408], [2.577, 3.995, 0.217], [8.531, 1.341, 0.479], [3.404, 3.479, 9.719], [11.283, 5.698, 4.846], [12.727, 9.054, 0.845], [9.718, 8.894, 6.53], [3.164, 0.46, 5.329], [8.553, 12.54, 3.15], [10.919, 4.961, 9.712], [6.915, 1.625, 3.94], [1.288, 12.293, 0.659], [11.608, 13.325, 1.203], [13.262, 13.083, 4.711], [9.394, 9.348, 8.97], [11.998, 5.437, 1.135], [8.204, 13.23, 13.573], [6.848, 5.922, 11.147], [13.658, 1.191, 5.925], [9.249, 5.471, 7.956], [4.338, 8.66, 7.428], [6.84, 9.769, 2.946], [1.096, 13.924, 2.577], [12.656, 4.307, 8.061]], "Ge": [[4.802, 5.287, 5.682], [8.942, 6.976, 1.656], [12.576, 2.135, 9.187], [4.525, 9.57, 0.012], [7.555, 3.429, 5.487], [13.978, 7.272, 12.476], [4.587, 8.637, 3.344], [0.608, 5.421, 8.677], [3.59, 2.796, 2.147], [10.663, 6.824, 12.021], [2.505, 7.762, 9.679], [5.909, 2.547, 12.726], [0.504, 4.82, 3.127], [3.916, 10.826, 10.856], [5.195, 13.623, 8.347], [11.57, 9.834, 3.019], [11.743, 10.338, 6.283], [3.034, 6.321, 0.936], [5.22, 1.794, 9.372], [13.426, 14.022, 12.105], [7.147, 10.37, 8.672]], "Se": [[2.233, 3.441, 4.031], [6.192, 12.082, 2.718], [13.133, 3.439, 1.908], [10.428, 7.655, 3.596], [1.358, 0.058, 13.279], [5.756, 9.324, 10.351], [7.264, 5.675, 4.826], [0.279, 1.419, 10.527], [1.799, 9.77, 10.973], [4.386, 11.672, 13.016], [2.252, 3.929, 7.656], [0.786, 7.614, 7.854], [12.726, 10.726, 8.421], [5.076, 0.722, 11.521], [3.399, 0.377, 1.89], [9.749, 4.691, 1.163], [10.999, 12.439, 5.424], [7.338, 12.725, 8.957], [5.443, 3.002, 6.523], [3.201, 8.39, 5.298], [3.294, 12.482, 9.296], [12.46, 5.171, 12.881], [3.151, 9.896, 1.922], [5.604, 6.527, 7.857], [13.368, 9.57, 4.719], [13.674, 5.876, 5.044], [12.082, 0.473, 7.585], [10.526, 8.422, 0.006], [6.83, 9.259, 0.604], [1.054, 6.927, 2.105], [12.366, 8.175, 10.897], [5.078, 13.257, 6.042], [4.877, 6.417, 2.48], [6.236, 9.817, 6.527], [1.326, 5.775, 10.951]]}}, "run_times": ["melt and quench on a learned NEP in LAMMPS, and an anneal on PET-MAD-S 1.6, 6 runs (98 to 102 atoms): 953 to 1,669 s each on 4 vCPUs (AMD EPYC).", "r²SCAN+rVV10 relaxation in VASP, 6 runs (98 to 102 atoms): 253 to 1,745 s each on 16 vCPUs (AMD EPYC, Intel Xeon).", "r²SCAN response to a field in VASP, 4 runs (98 to 102 atoms): 1,052 to 3,613 s each on 16 vCPUs (AMD EPYC, Intel Xeon).", "r²SCAN+rVV10 force constants in VASP, 4 runs (98 to 102 atoms): 574 to 1,195 s each on 16 vCPUs (AMD EPYC).", "r²SCAN+rVV10 elastic constants in VASP, 6 runs (98 to 102 atoms): 591 to 1,058 s each on 16 vCPUs (AMD EPYC, Intel Xeon).", "HSE06 levels in VASP, 4 runs (98 to 102 atoms): 120 to 205 s each on 16 vCPUs (AMD EPYC, Intel Xeon).", "r²SCAN optical spectrum in VASP, 4 runs (98 to 102 atoms): 433 to 721 s each on 16 vCPUs (AMD EPYC, Intel Xeon)."]}